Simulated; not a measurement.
{"formula": "PbCuAs2O7", "space_group": "P2_1/c", "property": "band gap", "method": {"name": "HSE06, without phonons or spin–orbit coupling, but for the values that name the coupling", "program": "dft", "known_error": "In our tests on nine magnetic oxides of copper, HSE06's gap was always wider than the measured one, by 1.4 eV on average."}, "notes": ["HSE06's band edges were sought on its k-mesh, at points where the ground state's bands lie at or near their edges, and where its own levels pointed to a narrower gap. So a place that symmetry doesn't fix is usually taken from those bands, and is only rough.", "Excitations within a partly filled d shell can absorb light far below this gap.", "That is with the moments along c, and is only an estimate, since a magnet's band edges may be other states in the two methods.", "Coordinates of k are in the reciprocal axes of the conventional cell.", "The remaining notes are on the crystal's structure and ground state.", "r²SCAN can choose the wrong magnetic order, or give one to a crystal that really has none."], "values": {"band_gap_eV": 3.91, "gap_type": "indirect", "valence_top_at": "near k = (0.17, 0, 0.33)", "conduction_bottom_at": "Γ", "least_direct_gap_eV": 3.94, "least_direct_gap_at": "Γ", "band_gap_with_spin_orbit_eV": 3.89, "sizes_of_the_largest_moments_within_atomic_spheres_μB": {"Cu": 0.77}}, "structure": {"cell": {"a": 5.604, "b": 8.4, "c": 14.003, "beta": 111.65}, "sites": [["Pb", "4e", 0.0176, 0.1831, 0.2256], ["Cu", "4e", 0.3233, 0.635, 0.6178], ["As", "4e", 0.3343, 0.1896, 0.0077], ["As", "4e", 0.4081, 0.0263, 0.6587], ["O", "4e", 0.0939, 0.1747, 0.8947], ["O", "4e", 0.1568, 0.0464, 0.6941], ["O", "4e", 0.281, 0.097, 0.1053], ["O", "4e", 0.3282, 0.6211, 0.7613], ["O", "4e", 0.3292, 0.1049, 0.536], ["O", "4e", 0.3636, 0.6502, 0.4854], ["O", "4e", 0.4986, 0.162, 0.3468]], "relaxed_in": "r²SCAN", "starting_structure": "a calculated one from the Materials Project"}, "ground_state": {"method": "r²SCAN", "program": "dft", "energy_above_hull_meV_per_atom": 0, "band_gap_eV": 1.77, "band_gap_with_spin_orbit_eV": 1.76, "magnetic_order": "antiferromagnetic"}, "notes_on_the_results": {"notes": ["The gap with spin–orbit coupling is HSE06's, less the 0.02 eV that the coupling takes from the gap in r²SCAN on this structure."]}, "run_times": {"this_property": ["HSE06 single point with band energies (44 atoms, 18 k-points, bands at 7 k-points, spin-polarised): 3.1 min on 32 vCPUs (AMD EPYC)."]}}